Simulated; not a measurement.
{"formula": "Rb3KSb2O5", "space_group": "Cm", "property": "orbital make-up of the electronic states", "method": {"name": "r²SCAN, with Löwdin's projections of the states", "program": "our DFT code", "known_error": "In our tests on 61 crystals, our DFT code and VASP agreed within 0.05 eV on a centre and 1 point on a share nine times in ten, but another choice of orbitals often changes a share by 10 to 60% of itself, and typically moves a centre by 0.1 eV, or by 0.3 for an early metal's d and 0.7 for a metal's p."}, "notes": ["Our DFT code projects the states on free atoms' orbitals, made orthogonal by Löwdin's method, and our own script averages over energy, so counts and shares are approximate.", "A shell's centre is the mean energy of the middle 80% of its filled states, over all its element's atoms, and its marks are the means around their 10% and 90% points. Its count includes its share of the bonds, so a formally empty shell has one too.", "What a shell has below the lowest energy that is counted, as in the 2s bands of N, O and F, is left out, so its count can be short.", "Energies are from the valence-band top, and states are counted down to −12 eV, or −17 for Rb 4p, K 3p and Sb 5s. A shell may have gaps between its marks, so its centre is a mean and needn't be a level. Weight in a distant band can pull a mark far out, and the centre too.", "The shares of the highest filled and the lowest empty state are means over any states that are degenerate with them. Those within 0.3 eV can differ, since a flatter band nearby can outweigh that state.", "These states are calculated without spin–orbit coupling, which would split Rb 4p and Sb 5p.", "The remaining notes are on the crystal's structure and ground state.", "The gap in r²SCAN is typically 20 to 30% too narrow, by our tests."], "caution": "Some of these results are doubtful; see the notes after them.", "structure": {"cell": {"a": 10.092, "b": 6.563, "c": 7.823, "beta": 97.57}, "sites": [["Rb", "2a", 0, 0, 0], ["Rb", "2a", 0.3303, 0, 0.2878], ["Rb", "2a", 0.659, 0, 0.6458], ["K", "2a", 0.6655, 0, 0.1466], ["Sb", "2a", 0.3014, 0, 0.809], ["Sb", "2a", 1.002, 0, 0.4567], ["O", "2a", 0.113, 0, 0.687], ["O", "4b", 0.0792, 0.2254, 0.3504], ["O", "4b", 0.2758, 0.2246, 0.9566]], "relaxed_in": "r²SCAN", "starting_structure": "a calculated one from the Open Quantum Materials Database"}, "values": {"filled_shells": {"Rb 4p": {"electrons_per_atom": 6.0, "centre_eV": -9.89, "lower_mark_eV": -10.2, "upper_mark_eV": -9.6}, "K 3p": {"electrons_per_atom": 6.0, "centre_eV": -12.61, "lower_mark_eV": -12.8, "upper_mark_eV": -12.5}, "Sb 5s": {"electrons_per_atom": 1.3, "centre_eV": -6.21, "lower_mark_eV": -8.2, "upper_mark_eV": -0.5}, "Sb 5p": {"electrons_per_atom": 1.8, "centre_eV": -2.78, "lower_mark_eV": -4.9, "upper_mark_eV": -0.5}, "O 2p": {"electrons_per_atom": 5.1, "centre_eV": -1.75, "lower_mark_eV": -4.6, "upper_mark_eV": -0.5}}, "shares_within_0.3_eV_of_the_valence_band_top_percent": {"O 2p": 65, "Sb 5p": 15, "Sb 5s": 11, "the rest": 8}, "shares_within_0.3_eV_of_the_conduction_band_bottom_percent": {"Sb 5p": 43, "O 2p": 16, "Sb 5s": 1, "the rest": 40}, "shares_of_the_highest_filled_state_percent": {"O 2p": 64, "Sb 5p": 16, "Sb 5s": 12, "the rest": 7}, "shares_of_the_lowest_empty_state_percent": {"Sb 5p": 39, "O 2p": 13, "the rest": 47}}, "ground_state": {"method": "r²SCAN", "program": "our DFT code", "energy_above_hull_meV_per_atom": 13, "magnetic_order": "none"}, "notes_on_the_results": {"notes": ["The highest energy at which Rb 4p holds most of the states is −9.50 eV, and the next band begins 1.25 eV above that. The highest energy at which K 3p holds most of the states is −12.45 eV, and the next band begins 2.10 eV above that.", "The rest of the states lies in shells that aren't named, such as most elements' outer s, or in no orbital, as between the atoms. At the conduction-band bottom it is so large that the named shells are a poor description. Most metals' empty p shells aren't projected on, so their neighbours' counts and shares take in part of that weight."]}, "run_times": {"this_property": ["Our DFT code, r²SCAN single point with density of states (11 atoms, 100 k-points, 700-point k-mesh for the density of states): 58 s on 16 vCPUs (Intel Xeon)."]}}